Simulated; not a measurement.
{"formula": "LaAu2Zn3", "space_group": "P6/mmm", "property": "orbital make-up of the electronic states", "method": {"name": "r²SCAN, with Löwdin's projections of the states", "program": "our DFT code", "known_error": "In our tests on 61 crystals, our DFT code and VASP agreed within 0.05 eV on a centre and 1 point on a share nine times in ten, but another choice of orbitals often changes a share by 10 to 60% of itself, and typically moves a centre by 0.1 eV, or by 0.3 for an early metal's d and 0.7 for a metal's p."}, "notes": ["Our DFT code projects the states on free atoms' orbitals, made orthogonal by Löwdin's method, and our own script averages over energy, so counts and shares are approximate.", "A shell's centre is the mean energy of the middle 80% of its filled states, over all its element's atoms, and its marks are the means around their 10% and 90% points. Its count includes its share of the bonds, so a formally empty shell has one too.", "In our tests against measurement (in arXiv:1505.05245 and arXiv:2007.11150), r²SCAN put the d states of Zn and Cd 1.6 to 3.2 eV too high.", "Energies are from the Fermi level, and states are counted down to −12 eV, or −17 for La 5d and Zn 3d. A shell may have gaps between its marks, so its centre is a mean and needn't be a level. Weight in a distant band can pull a mark far out, and the centre too.", "Densities of states are of both spins, and are converged to about 5%, except beside narrow peaks and in dips. Those at the Fermi level are averaged over about 0.1 eV, so beside a steep edge they take in its tail.", "The d shell of La is wide enough to take in part of the neighbours' states, so its weight in the filled states and at the Fermi level can be too high.", "The f shell of La is empty in the free atom, so its count is mixed in from other states, and its weight in the filled states and at the Fermi level depends much on the projection.", "These states are calculated without spin–orbit coupling, which would split Au 5d."], "caution": "Some of these results are doubtful; see the notes after them.", "values": {"filled_shells": {"La 5d": {"electrons_per_atom": 2.7, "centre_eV": -2.42, "lower_mark_eV": -6.7, "upper_mark_eV": -0.2}, "La 4f": {"electrons_per_atom": 0.2, "centre_eV": -2.33, "lower_mark_eV": -6.0, "upper_mark_eV": -0.1}, "Au 5d": {"electrons_per_atom": 9.7, "centre_eV": -5.08, "lower_mark_eV": -6.6, "upper_mark_eV": -3.9}, "Zn 3d": {"electrons_per_atom": 10.0, "centre_eV": -7.51, "lower_mark_eV": -8.0, "upper_mark_eV": -6.8}}, "states_at_the_fermi_level_per_eV_per_atom": 0.52, "mean_states_per_eV_per_atom_in_ranges_from_the_fermi_level": {"−1.5 to 0 eV": 0.4, "−0.3 to 0 eV": 0.57, "0 to 0.3 eV": 0.51, "0 to 1.5 eV": 0.37}, "shares_at_the_fermi_level_percent": {"La 5d": 38, "Au 5d": 5, "La 4f": 4, "Zn 3d": 1, "the rest": 51}, "states_at_the_fermi_level_per_eV_per_atom_of_its_element": {"La 5d": 1.21, "La 4f": 0.14, "Au 5d": 0.084, "Zn 3d": 0.008}}, "structure": {"cell": {"a": 5.478, "c": 4.424}, "sites": [["La", "1a", 0, 0, 0], ["Au", "2c", "1/3", "2/3", 0], ["Zn", "3g", 0.5, 0, 0.5]], "relaxed_in": "r²SCAN", "starting_structure": "a calculated one from the Open Quantum Materials Database"}, "ground_state": {"method": "r²SCAN", "program": "our DFT code", "energy_above_hull_meV_per_atom": 5, "magnetic_order": "none"}, "notes_on_the_results": {"notes": ["Within 1.5 eV of the Fermi level the density of states, per eV and atom and averaged over about 0.1 eV, is highest (0.57) at −0.15 eV. Within 1.5 eV of the Fermi level it is lowest (0.29) at −1.40 eV.", "The rest of the states lies in shells that aren't named, such as most elements' outer s, or in no orbital, as between the atoms. At the Fermi level it is so large that the named shells are a poor description. Most metals' empty p shells aren't projected on, so their neighbours' counts and shares take in part of that weight."]}, "run_times": {"this_property": ["Our DFT code, r²SCAN single point with density of states (6 atoms, 8×8×8 k-mesh, 2,940-point k-mesh for the density of states): 29 s on 4 vCPUs (AMD EPYC)."]}}